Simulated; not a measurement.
{"formula": "AgI2Cl4", "space_group": "Imm2", "property": "magnetic ground state among collinear orders", "method": {"name": "r²SCAN+rVV10", "program": "dft", "known_error": "On oxides and halides that come out as metals without a U in our tests, it told rightly whether a magnet has a net moment or is an antiferromagnet in 25 of 44, and gave moments to 32 of 38 that have no magnetic order. Its competing phases and elements may have used any of our builds. Put on one zero, their energies agreed within 0.13 meV per atom in nine of ten, but about one magnetic run in fifty ended in another state."}, "notes": ["The moments are spins alone, and a site's is that within a sphere whose radius is about 0.4 of its atom's shortest bond.", "A label such as Cl2 counts that element's sites, in the structure's order.", "The values with spin–orbit coupling rest on a further run, with no atom moved and the spins started along c. All the others leave it out.", "Without a U, r²SCAN+rVV10 can turn an insulating oxide or halide with moments into a metal.", "r²SCAN+rVV10 can give a metal moments that are too large, or that the real one lacks, and can choose the wrong order."], "caution": "Some of these results are doubtful; see the notes after them.", "structure": {"cell": {"a": 3.646, "b": 12.488, "c": 9.202}, "sites": [["Ag", "2a", 0, 0, 0], ["I", "4d", 0, 0.1853, 0.446], ["Cl", "2a", 0, 0, 0.5752], ["Cl", "2b", 0, 0.5, 0.6825], ["Cl", "4d", 0, 0.3666, 0.3386]], "relaxed_in": "r²SCAN+rVV10", "starting_structure": "a calculated one from the Alexandria database"}, "values": {"magnetic_order": "ferromagnetic", "kind_of_order_is_decided_in_this_method": false, "net_moment_μB_per_formula_unit": 0.13, "magnetisation_T": 0.007, "site_moments_μB": {"Ag": 0.1, "Cl2": 0.12}, "spin_polarisation_at_fermi_level_percent": -46, "with_spin_orbit": {"net_spin_moment_μB_per_formula_unit": 0.17}, "without_it_on_the_same_k_points": {"net_spin_moment_μB_per_formula_unit": 0.21}, "list_of_orders": [{"order": "parallel spins", "energy_meV_per_magnetic_atom": 0}, {"order": "no moments", "energy_meV_per_magnetic_atom": 6.3}]}, "ground_state": {"method": "r²SCAN+rVV10", "program": "dft", "energy_above_hull_meV_per_atom": 80}, "notes_on_the_results": {"notes": ["By their coarse meshes of k-points, the list's energies can be several meV off.", "The polarisation is averaged over about 0.1 eV, and is negative since it favours the minority spin.", "The crystal's relaxation began in space group Cm with 7 atoms in the primitive cell, and ended within 0.03 Å of the higher symmetry of space group Imm2.", "The magnetic order is undecided, since the lowest states are too close to rank with confidence. The values are for one of them.", "No state is clearly lower than this one, of those found from five collinear starts. The list's distances and energies, per Ag, are from rougher runs with fewer k-points, on the structure relaxed from parallel spins. With the two compared states relaxed and with the full k-points, the best other state lies 3.7 meV per Ag higher. One rougher run, whose opposed spins are slight within the atomic spheres, ended 2.3 meV per Ag above parallel spins, and isn't counted among the other states.", "Its states at the Fermi level have no value with spin–orbit coupling, since the ground state and the further runs with it and without it don't all have the same net moment, which may or may not be the coupling's doing."]}}